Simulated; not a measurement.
{"formula": "PbO", "space_group": "P4/nmm", "property": "pair of antisites", "of": {"defect": "O and Pb on each other's sites", "ends_as": "another defect, in which an exchanged atom lies far from the site that it was given", "charge": 0}, "method": {"name": "r²SCAN+rVV10 supercell, relaxed in a fixed cell", "program": "dft", "known_error": "It wasn't checked against measurement; in seven tests a larger cell changed it by up to 0.34 eV, and may change it by more where the two atoms aren't neighbours or leave their sites."}, "notes": ["Two nearby atoms of unlike elements, from among O and Pb, were exchanged in a supercell of 64 atoms that repeats every 11.3 Å, and all atoms were relaxed in the fixed cell.", "Only the neutral defect was calculated, though in a crystal with a gap a charged one may cost less.", "The values leave out spin–orbit coupling.", "The remaining notes are on the crystal's structure and ground state.", "The gap in r²SCAN+rVV10 is typically 20 to 30% too narrow, by our tests."], "caution": "Some of these results are doubtful; see the notes after them.", "values": {"energy_to_exchange_two_nearby_atoms_eV": 6.25}, "structure": {"origin_choice": 2, "cell": {"a": 3.978, "c": 5.012}, "sites": [["Pb", "2c", 0.25, 0.25, 0.2363], ["O", "2a", 0.75, 0.25, 0]], "relaxed_in": "r²SCAN+rVV10", "starting_structure": "a measured one from the Crystallography Open Database"}, "ground_state": {"method": "r²SCAN+rVV10", "program": "dft", "energy_above_hull_meV_per_atom": 0, "magnetic_order": "none"}, "notes_on_the_results": {"notes": ["The cheapest pair that stays exchanged is O–Pb (4.31 Å), whose exchange takes 6.25 eV.", "The exchanged O ends 1.9 Å from the site that it was given, so the energy is that of what the swap turns into, and not of a plain pair of antisites. The distances that shorten by 0.4 Å or more, to under 3.6 Å, are 2 O–Pb from 3.86 to 2.16 Å, 2 O–Pb from 2.81 to 2.16 Å, 2 O–Pb from 4.31 to 2.26 Å, 1 O–Pb from 5.01 to 2.28 Å, 2 Pb–Pb from 3.86 to 3.23 Å, 2 Pb–Pb from 3.86 to 3.33 Å and 24 more, which may include new bonds. Besides, 5 Pb and 7 O move by 0.6 to 1.9 Å.", "The crystal's gap in r²SCAN+rVV10 is 1.49 eV, and the swap leaves no level deep in it, and no free electrons or holes.", "A learned potential (PET-OMat) gave DFT its first guess, and found no other low minimum by pushing the atoms around this pair, leaving aside any in which it goes back. O–Pb (2.32 Å) doesn't count, since on relaxing one of the two atoms goes back to its own site. A further pair was relaxed only with that potential, which can't rule out O–Pb (4.60 Å). The relaxation kept any symmetry that the pair has, which may be all that stops its atoms from going back."]}, "run_times": {"this_property": ["The learned potential PET-OMat, relaxations of a supercell with an antisite pair, 2 runs (64 atoms): 38 s (1 defect position) and 1.9 min (2 defect positions) on 16 vCPUs (AMD EPYC).", "r²SCAN+rVV10 relaxation in a fixed cell, 3 runs (64 atoms, 9 k-points): from 4.0 min (6 steps) to 12 min (16 steps) on 16 vCPUs (AMD EPYC), summing to 21 min.", "r²SCAN+rVV10 single point, 5 runs (64 atoms): from 76 s (16 k-points) to 5.2 min (9 k-points, spin-polarised) on 16 vCPUs, summing to 16 min.", "r²SCAN+rVV10 single point, 2 runs (4 atoms): 2 s (144 k-points) and 3 s (256 k-points) on 4 vCPUs (AMD EPYC).", "Together these used 10 vCPU-hours.", "Its runs, timed or not, include those on the perfect crystal."]}}